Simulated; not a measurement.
{"formula": "AgMoO2(PO4)", "space_group": "P2_1/c", "property": "point defect", "of": {"defect": "Cd on Ag's site", "site": ["Ag", "4e", 0.3725, 0.7019, 0.8587]}, "method": {"name": "r²SCAN supercell at one k-point, searched from several starting structures in PBEsol, relaxed in VASP, given its energies by single points in our DFT code, corrected for its size, and set against HSE06's band edges", "program": "VASP 6.6.1 for the supercells' structures, with our DFT code for their energies, our DFT code for the band edges and the permittivity, and pydefect 0.10.1 for the correction", "known_error": "Twenty donors' levels were 0.15 eV from measured ones on average, but the seven deeper than 0.1 eV were 0.4 off and the worst 1.4; formation energies were 0.5 eV off for Schottky and Frenkel pairs, nearly all in halides, and a like calculation of neutral oxygen vacancies was 0.8 eV off. All those tests but the oxygen vacancies' had VASP's energies for the supercells, and not our DFT code's. The cells weren't relaxed again in our DFT code, which would usually change the energies only slightly. A capture's relaxation and emission peak are more sensitive to that."}, "notes": ["Only the nearest neighbours are listed, so longer bonds may be left out. In such a compound of Mo, HSE06's gap may be too wide as well as too narrow, and the levels' depths err with it. The edges' error also passes into the formation energies of charged states, and of those with a shallow or localised carrier.", "The remaining notes are on the crystal's structure and ground state.", "r²SCAN puts Cu's and Ag's filled d levels too high, so such a compound's gap is typically 0.8 to 1.5 eV too narrow, and can close."], "caution": "Some of these results are doubtful; see the notes after them.", "structure": {"cell": {"a": 6.346, "b": 11.924, "c": 13.408, "beta": 115.66}, "sites": [["Ag", "4e", 0.0829, 0.213, 0.1255], ["Ag", "4e", 0.3725, 0.7019, 0.8587], ["Mo", "4e", 0.1438, 0.1014, 0.8851], ["Mo", "4e", 0.3759, 0.6019, 0.1311], ["P", "4e", 0.1897, 0.1129, 0.4356], ["P", "4e", 0.3663, 0.5414, 0.6233], ["O", "4e", 0.0373, 0.1644, 0.7556], ["O", "4e", 0.0626, 0.5683, 0.1208], ["O", "4e", 0.1072, 0.9613, 0.8581], ["O", "4e", 0.1492, 0.6164, 0.5959], ["O", "4e", 0.1957, 0.2374, 0.4656], ["O", "4e", 0.2741, 0.6752, 0.0078], ["O", "4e", 0.2918, 0.0704, 0.0624], ["O", "4e", 0.2955, 0.096, 0.3526], ["O", "4e", 0.3342, 0.0509, 0.5429], ["O", "4e", 0.444, 0.7037, 0.2316], ["O", "4e", 0.4765, 0.1083, 0.9174], ["O", "4e", 0.4961, 0.5248, 0.7476]], "relaxed_in": "r²SCAN", "starting_structure": "a calculated one from the Materials Project"}, "values": {"host_band_gap_eV": 3.35, "stable_charges": [1, 0], "further_charges_may_be_stable": true, "transition_levels": [{"charges": "+1/0", "above_valence_band_eV": 2.29, "below_conduction_band_eV": 1.07, "kind": "electron localised at the defect"}], "formation_energy_with_fermi_level_at_valence_band_top_eV": {"+1": -1.54, "0": 0.75}, "formation_energy_with_fermi_level_in_mid_gap_eV": 0.14, "growth_for_these_energies": {"favours_the_defect": "most", "chemical_potentials_from_elements_at_0_K_eV": {"Cd": -2.06, "Ag": 0.0}, "in_equilibrium_with": ["elemental Ag", "solid Mo₉O₂₆ from the Materials Project", "solid Cd₂P₂O₇ from the Materials Project", "solid Mo₃O₆(P₂O₇) (structure by analogy)"]}, "unpaired_electrons": {"+1": 0, "0": 1}, "capture_of_a_carrier": {"charge_before": 0, "captures": "hole", "zero_phonon_line_eV": 2.29, "relaxation_energy_eV": 0.65, "mean_phonon_energy_meV": null, "huang_rhys_factor": null, "classical_barrier_to_nonradiative_capture_eV": null, "emission_peak_if_radiative_eV": 1.64, "emission_width_at_300_K_eV": 0.6}}, "ground_state": {"method": "r²SCAN", "program": "our DFT code", "energy_above_hull_meV_per_atom": 0, "magnetic_order": "none"}, "notes_on_the_results": {"notes": ["Charges from +1 to −1 were calculated, in a supercell of 144 atoms whose images lie 12.7 Å apart. There, at one mean-value k-point, away from Γ, VASP relaxed 14 defect structures with PBEsol, and then, with r²SCAN, the best at each charge that the defect held. A relaxation stops, often at its first step in the second functional, once it is predicted to gain under 4 meV more in the first or 8 meV in the second, and that gain is counted. One that runs out of steps may have up to 50 meV left. The size correction (after Kumagai and Oba) uses a static permittivity of 12.9 to 18.3 by axis. Of two sites it is on the one that is lowest at a charge of +1, by 0.03 eV in PBEsol. Its other charges were started only there, and on another site its levels may differ.", "Aligned by the mean electrostatic potential, HSE06's valence-band top lies 0.84 eV below r²SCAN's, and its conduction-band bottom 0.37 eV above r²SCAN's, whose gap is 2.15 eV with the supercell's settings. Unless it is said below, a deep level stays put while those edges move, so its depth changes by that edge's shift.", "The formation energies and levels are from single points in our DFT code with r²SCAN, at the same k-point, on the structures that VASP relaxed: the perfect cell's and the defect's at charges of +1, 0 and −1, and also as the trapped electron distorts it. The elements' energies are our DFT code's too, as the chemical potentials are. The structures, the spins, the orbitals that decide which states count and the relaxation that follows a capture are VASP's. So are r²SCAN's own gap and band edges above, and the energy by which the perfect crystal traps a carrier, which therefore compares only roughly with the energies here.", "At the level (+1/0) the electron is localised on a single Mo (one with 6 O neighbours). Its energy is taken from the orbital that it fills, in the distorted cell with that orbital empty, since r²SCAN would spread it out, and moves with the conduction-band bottom from r²SCAN to HSE06. It isn't known whether the defect can turn negative, since no starting structure put a second electron into the first one's distortion.", "At a charge of +1, it has 6 O at 2.24 to 2.51 Å, where Ag had 4 O at 2.25 to 2.51 Å (of which 2 O are now 2.91 to 3.35 Å away), and lies 1.2 Å off the site. At a charge of 0 the defect has the localised electron. 70% of its orbital is on one Mo, with 9% on one O nearby. The Mo's 6 bonds to O, of 1.70 to 2.20 Å, change by between −0.01 and +0.10 Å. Farther out, one Cd at 4.36 Å moves most, by 1.67 Å.", "At a charge of 0 the defect can capture a hole from the valence-band top, which frees 2.29 eV. The atoms then rearrange, by 18.8 amu^½ Å in mass-weighted distance, and give 0.65 eV to phonons, so the emission peaks at 1.64 eV. Of that relaxation, 0.27 eV is the correction for the cell's size, mostly for the ions' polarisation beyond it. The motion and its forces are only those within the cell. An atom moves by 1.5 Å or more, so that distance is too long if a like site lies nearer. By the forces that set off that motion, the phonons' mean energy is 95 meV, and so the Huang–Rhys factor is 6.8. That makes the band 0.59 eV wide at half its height in the cold, and 0.60 eV at 300 K. The two states' parabolas cross 1.0 eV up, which is the classical barrier to capture without light. Any error in HSE06's gap passes into these energies. One pair of parabolas doesn't describe so long a move, so the phonons' energy, the Huang–Rhys factor and the barrier can't be trusted. The hole is taken from its band's edge, though by this method it first traps itself in this crystal, by 0.62 eV, which would lower the zero-phonon line by as much. In our tests in GaN, this method's emission peaks were 0.15 to 0.9 eV too low.", "At a charge of −1 the extra electrons spread widely from each of the search's usual starting structures that settled in PBEsol, whose conduction band lies too low. A DX centre isn't ruled out.", "These further numbers aren't settled. A state at a charge of −1 isn't counted, since this method can't put a further, loosely held electron on the same footing as the trapped first one. If it is counted, then by r²SCAN's own states, at +1, 0 and −1, without the trapped one, (0/−1) lies 0.01 eV below the conduction-band bottom. A carrier in a wide orbital is counted from its band edge there, and moves with it from r²SCAN to HSE06. The energy of so spread an electron depends on the cell. At its one k-point, the perfect crystal's lowest empty level lies 0.03 eV above the conduction-band bottom.", "By this method an electron also traps itself in the perfect crystal, by 0.52 eV, so no more than the rest of its depth binds it to the defect.", "O₂ is taken as no richer than at 1000 K and 1 bar, and all else is at 0 K. With the Fermi level less than 1.54 eV above the valence-band top its energy is below zero, so it would form until it had pushed the Fermi level back."]}, "run_times": {"this_property": ["Our DFT code, r²SCAN single point (72 atoms, 12 k-points): 20 s on 16 vCPUs (Intel Xeon).", "Our DFT code, HSE06 single point with band energies (72 atoms, 6 k-points, bands at 1 k-point): 4.4 min on 32 vCPUs (Intel Xeon).", "Our DFT code, r²SCAN single point with band energies (72 atoms, 24 k-points, bands at 4 k-points): 16 s on 16 vCPUs (AMD EPYC).", "Our DFT code, r²SCAN DFPT Γ-point phonons, permittivity and Born charges with their ground state (72 atoms, 20 k-points, further k-points of its own for the field's response): 19 min on 16 vCPUs (Intel Xeon).", "pydefect, finite-size charge corrections, 25 runs: 2 to 4 s each on 4 vCPUs, summing to 61 s.", "Our DFT code, r²SCAN single point, 5 runs (144 atoms, 1 k-point): from 2.6 min (charged cell) to 17 min (spin-polarised, charged cell) on 4 vCPUs (Intel Xeon), summing to 34 min.", "Our DFT code, r²SCAN single point with band energies (72 atoms, 24 k-points, bands at 12 k-points): 5.2 min on 4 vCPUs (Intel Xeon).", "Its runs, timed or not, include those on the perfect crystal, and any on an element, but not those behind its hull of competing phases."]}}